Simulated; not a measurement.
{"formula": "BaYAuSe3", "space_group": "Pnma", "property": "Bader charges", "method": {"name": "r²SCAN+rVV10, with Bader's analysis of the density", "program": "our DFT code", "known_error": "In our tests on over 100 crystals, our DFT code's and VASP's mean charges of an element differed by 0.01 e in the median, and by about 0.3 e at most, in perchlorates, where our DFT code's match a calculation with all the electrons."}, "notes": ["Sites are numbered by element in the order of the structure's list, and are given only where an element's atoms differ by 0.05 e or more.", "A Bader charge is not an oxidation state: in a salt it's usually smaller, and in an alloy it also counts how the atoms share the space.", "Our own script averages the atoms' charges, and gives any maximum of the density on a bond between two like atoms of a non-metal or metalloid to those atoms.", "The values leave out spin–orbit coupling."], "caution": "The crystal's structure or ground state is in some doubt; see the notes after the results.", "structure": {"cell": {"a": 14.2, "b": 4.202, "c": 10.855}, "sites": [["Ba", "4c", 0.2281, 0.25, 0.0449], ["Y", "4c", 0.0161, 0.25, 0.3307], ["Au", "4c", 0.4952, 0.25, 0.5948], ["Se", "4c", 0.1001, 0.25, 0.5685], ["Se", "4c", 0.3557, 0.25, 0.7554], ["Se", "4c", 0.3876, 0.25, 0.3688]], "relaxed_in": "r²SCAN+rVV10", "starting_structure": "a calculated one from the Open Quantum Materials Database"}, "values": {"mean_charges_e": {"Ba": 1.45, "Y": 1.95, "Au": -0.16, "Se": -1.08}, "charges_of_unlike_sites_e": {"Se1": -1.35, "Se2": -1.11, "Se3": -0.78}, "mean_basin_volumes_Å3": {"Ba": 26.5, "Y": 14.9, "Au": 22.6, "Se": 32.6}}, "ground_state": {"method": "r²SCAN+rVV10", "program": "our DFT code", "energy_above_hull_meV_per_atom": 30, "magnetic_order": "none"}, "notes_on_the_results": {"notes": ["The remaining notes are on the crystal's structure and ground state.", "Another structure of this formula, one built by analogy with a form of BaGdAuSe₃, in space group Cmcm, lies 14 meV per atom below the crystal.", "At its size, the gap in r²SCAN+rVV10 is typically 20 to 40% too narrow, by our tests, and can be under half the real one."]}, "run_times": {"this_property": ["Our DFT code, r²SCAN+rVV10 single point with Bader charges (24 atoms, 72 k-points): 43 s on 16 vCPUs (Intel Xeon)."]}}